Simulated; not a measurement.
{"formula": "Na5PuO5", "space_group": "C2/m", "property": "magnetic ground state among collinear orders", "method": {"name": "r²SCAN+U (U = 1 eV on Pu)", "program": "dft", "known_error": "Our tests don't give its error for the magnetic order of a compound of Np or Pu, and it can choose the wrong order, or give one to a crystal that really has none."}, "notes": ["The moments are spins alone, and a site's is that within a sphere whose radius is about 0.4 of its atom's shortest bond.", "A label such as O2 counts that element's sites, in the structure's order.", "The values with spin–orbit coupling rest on a further run, with no atom moved and the spins started along c. All the others leave it out. A small change in an actinide's spin doesn't show that the coupling matters little.", "The moments on plutonium are the spins alone, without the orbital moment, which opposes the spin and is usually as large or larger. The real moments on plutonium, and their order, may be quite different, or they may vanish.", "With spin–orbit coupling a gap in r²SCAN+U is usually too narrow, so it needn't be nearer the real one than the gap without."], "caution": "Some of these results are doubtful; see the notes after them.", "values": {"magnetic_order": "antiferromagnetic", "kind_of_order_is_decided_in_this_method": true, "net_moment_μB_per_formula_unit": 0.0, "site_moments_μB": {"Pu": [2.81, -2.81], "O2": [0.06, -0.06], "O3": [0.06, -0.06]}, "with_spin_orbit": {"sizes_of_spin_moments_μB": {"Pu": 2.59}}, "without_it_on_the_same_k_points": {"sizes_of_spin_moments_μB": {"Pu": 2.81}}, "list_of_orders": [{"order": "the ground state's order (spins opposed in all of the Pu–Pu pairs at 4.58 Å, half at 5.91 Å and all at 6.54 Å)", "energy_meV_per_magnetic_atom": -9.2}, {"order": "spins opposed in all of the Pu–Pu pairs at 4.58 Å, half at 5.91 Å and none at 6.54 Å", "energy_meV_per_magnetic_atom": -9.1}, {"order": "spins opposed in none of the Pu–Pu pairs at 4.58 Å, all at 5.91 Å and all at 6.54 Å", "energy_meV_per_magnetic_atom": -0.5}, {"order": "spins opposed in none of the Pu–Pu pairs at 4.58 Å, none at 5.91 Å and all at 6.54 Å", "energy_meV_per_magnetic_atom": -0.5}, {"order": "parallel spins", "energy_meV_per_magnetic_atom": 0}]}, "structure": {"cell": {"a": 10.896, "b": 4.581, "c": 6.541, "beta": 108.74}, "sites": [["Na", "2a", 0, 0, 0], ["Na", "4i", 0.3005, 0, 0.1703], ["Na", "4i", 0.3207, 0, 0.6438], ["Pu", "2c", 0, 0, 0.5], ["O", "2d", 0, 0.5, 0.5], ["O", "4i", 0.1385, 0, 0.3382], ["O", "4i", 0.1501, 0, 0.8046]], "relaxed_in": "r²SCAN+U (U = 1 eV on Pu)", "starting_structure": "a calculated one from the Open Quantum Materials Database"}, "ground_state": {"method": "r²SCAN+U", "program": "dft", "energy_above_hull_meV_per_atom": 0}, "notes_on_the_results": {"notes": ["By their coarse meshes of k-points, the list's energies can be several meV off.", "Spins are opposed in all of the Pu–Pu pairs at 4.58 Å and in half at 5.91 Å. The spins form alternating (1 1 −1) layers, 3.7 Å apart. The pairs that O bridges at over 140° are Pu–O–Pu at 4.58 Å (180°), all opposed.", "This is the lowest state found from seven collinear starts. The list's distances and energies, per Pu, are from rougher runs with fewer k-points, on the structure relaxed from parallel spins. With the full k-points, and relaxed only where that promised a gain, this state lies 9.0 meV per Pu below parallel spins. Relaxing this order promised next to no gain, so its structure is the one to which the parallel start relaxed. The list leaves out further states, from −0.4 up.", "The electrons with a U may settle in several states, and this is the lowest that a search found in this cell."]}}